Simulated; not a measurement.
{"formula": "Ca2Ag3RuO6", "space_group": "C2/m", "property": "magnetic ground state among collinear orders", "method": {"name": "r²SCAN", "program": "dft", "known_error": "On insulators without a U in our tests, it told rightly whether a magnet has a net moment or is an antiferromagnet in 124 of 135, missed measured ordered moments by 0.4 μB on average, and gave an order to 9 of 22 that really have none. Its competing phases and elements may have used one too. Put on one zero, their energies agreed within 0.13 meV per atom in nine of ten, but about one magnetic run in fifty ended in another state."}, "notes": ["The moments are spins alone, and a site's is that within a sphere whose radius is about 0.4 of its atom's shortest bond. That holds only a third to three quarters of a 4d or 5d ion's spin.", "A label such as O1 counts that element's sites, in the structure's order."], "caution": "Some of these results are doubtful; see the notes after them.", "structure": {"cell": {"a": 5.742, "b": 9.997, "c": 6.536, "beta": 107.53}, "sites": [["Ag", "2a", 0, 0, 0], ["Ag", "4g", 0, 0.3535, 0], ["Ca", "4h", 0, 0.1668, 0.5], ["Ru", "2d", 0, 0.5, 0.5], ["O", "4i", 0.1537, 0, 0.3288], ["O", "8j", 0.0845, 0.3562, 0.3295]], "relaxed_in": "r²SCAN", "starting_structure": "a calculated one from the Alexandria database"}, "values": {"magnetic_order": "antiferromagnetic", "kind_of_order_is_decided_in_this_method": true, "net_moment_μB_per_formula_unit": 0.0, "site_moments_μB": {"Ru": [1.59, -1.59], "O1": [0.1, -0.1], "O2": [0.09, -0.09]}, "list_of_orders": [{"order": "the ground state's order (spins opposed in none of the Ru–Ru pairs at 5.74 Å, none at 5.76 Å and all at 6.54 Å)", "energy_meV_per_magnetic_atom": -20}, {"order": "spins opposed in none of the Ru–Ru pairs at 5.74 Å, all at 5.76 Å and all at 6.54 Å", "energy_meV_per_magnetic_atom": -17.8}, {"order": "spins opposed in all of the Ru–Ru pairs at 5.74 Å, half at 5.76 Å and all at 6.54 Å", "energy_meV_per_magnetic_atom": -16.3}, {"order": "spins opposed in all of the Ru–Ru pairs at 5.74 Å, half at 5.76 Å and none at 6.54 Å", "energy_meV_per_magnetic_atom": -4.4}, {"order": "parallel spins", "energy_meV_per_magnetic_atom": 0}]}, "ground_state": {"method": "r²SCAN", "program": "dft", "energy_above_hull_meV_per_atom": 0}, "notes_on_the_results": {"notes": ["By their coarse meshes of k-points, the list's energies can be several meV off.", "Spins are parallel out to 5.76 Å, and opposed in all of the Ru–Ru pairs at 6.54 Å and in all at 7.29 Å. The spins form alternating (001) layers, 6.2 Å apart.", "This is the lowest state found from seven collinear starts. The list's distances and energies, per Ru, are from rougher runs with fewer k-points, on the structure relaxed from parallel spins. With the full k-points, and relaxed only where that promised a gain, this state lies 20 meV per Ru below parallel spins. Relaxing this order promised next to no gain, so its structure is the one to which the parallel start relaxed. The list leaves out further states, from −3.6 up.", "Without a U, the gap in r²SCAN of a compound with moments on an open d shell can be several times too narrow.", "The ground state leaves out spin–orbit coupling, which is strong on Ru, and can change or remove the moments, and with them the order and any gap."]}}